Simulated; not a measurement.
{"formula": "Tl2CuGeCl5", "space_group": "Cmc2_1", "property": "electric field gradients and quadrupole couplings", "method": {"name": "r²SCAN+rVV10", "program": "dft", "known_error": "In our tests on 74 crystals, 83 quadrupole couplings of various elements lay typically 10% from the measured ones, and within 25% four times in five, though small ones can be far off."}, "notes": ["The gradients are for atoms at rest. Vzz is the tensor's principal value of largest size. A coupling is the size of eQVzz/h, for the isotope's tabulated quadrupole moment Q (Stone, IAEA, INDC(NDS)-0833, 2021). A site's number counts its element's sites in the structure's order.", "Spin–orbit coupling is left out, which can move the gradients at and beside Tl. In our tests it moved some heavy elements' by next to nothing, and Bi's in Bi₂Se₃ by over half.", "We haven't compared a gradient at Tl1 and Tl2 with measurement, so the known error doesn't cover it.", "The remaining notes are on the crystal's structure and ground state.", "r²SCAN binds monovalent Cu in halides too weakly against divalent Cu and the metal, by 0.3 to 0.5 eV for each Cu atom in our tests against measurement. So it makes the real CuCl, CuBr and CuI unstable, and halides with less Cu too stable.", "r²SCAN+rVV10 puts Cu's and Ag's filled d levels too high, so such a compound's gap is typically 1 to 2 eV too narrow, and can close.", "With spin–orbit coupling a gap in r²SCAN+rVV10 is usually too narrow, so it needn't be nearer the real one than the gap without."], "caution": "The crystal's structure or ground state is in some doubt; see the notes after the results.", "values": {"sites": {"Tl1": {"Vzz_1e21_V_per_m2": -5.61, "asymmetry": 0.41}, "Tl2": {"Vzz_1e21_V_per_m2": -7.17, "asymmetry": 0.34}, "Cu": {"Vzz_1e21_V_per_m2": 11.6, "asymmetry": 0.03, "Vzz_axis": "at 89° to its shortest bond (to Cl)", "isotope": "63Cu", "quadrupole_coupling_size_MHz": 61.8, "highest_NQR_line_MHz": 30.9}, "Ge": {"Vzz_1e21_V_per_m2": -7.26, "asymmetry": 0.17, "isotope": "73Ge", "quadrupole_coupling_size_MHz": 34.4, "highest_NQR_line_MHz": 5.72}, "Cl1": {"Vzz_1e21_V_per_m2": 8.18, "asymmetry": 0.26, "isotope": "35Cl", "quadrupole_coupling_size_MHz": 16.2, "highest_NQR_line_MHz": 8.17}, "Cl2": {"Vzz_1e21_V_per_m2": -7.23, "asymmetry": 0.24, "isotope": "35Cl", "quadrupole_coupling_size_MHz": 14.3, "highest_NQR_line_MHz": 7.21}, "Cl3": {"Vzz_1e21_V_per_m2": -6.91, "asymmetry": 0.19, "isotope": "35Cl", "quadrupole_coupling_size_MHz": 13.6, "highest_NQR_line_MHz": 6.86}, "Cl4": {"Vzz_1e21_V_per_m2": 12.9, "asymmetry": 0.25, "isotope": "35Cl", "quadrupole_coupling_size_MHz": 25.6, "highest_NQR_line_MHz": 12.9}, "Cl5": {"Vzz_1e21_V_per_m2": 5.75, "asymmetry": 0.42, "isotope": "35Cl", "quadrupole_coupling_size_MHz": 11.4, "highest_NQR_line_MHz": 5.85}}}, "structure": {"cell": {"a": 3.925, "b": 18.223, "c": 12.949}, "sites": [["Tl", "4a", 0, 0.1188, 0], ["Tl", "4a", 0, 0.1176, 0.4039], ["Cu", "4a", 0, 0.4763, 0.2122], ["Ge", "4a", 0, 0.2077, 0.7023], ["Cl", "4a", 0, 0.0306, 0.6297], ["Cl", "4a", 0, 0.2931, 0.062], ["Cl", "4a", 0, 0.29, 0.3444], ["Cl", "4a", 0, 0.3378, 0.7009], ["Cl", "4a", 0, 0.4875, 0.3833]], "relaxed_in": "r²SCAN+rVV10", "starting_structure": "a calculated one from the Alexandria database"}, "ground_state": {"method": "r²SCAN+rVV10", "program": "dft", "energy_above_hull_meV_per_atom": 44, "magnetic_order": "none"}, "notes_on_the_results": {"notes": ["Among the atoms of Cu, Vzz lies along 2 different directions.", "By Löwdin's projections, Cu's d orbitals hold 9.86 electrons, and dxy + dx²−y² − (dxz + dyz)/2 − dz² is +0.01, with z along the axis of Vzz. These counts move charge from anions to cations, so they compare only between sites with like neighbours, and to about 0.03 electron. A positive imbalance makes Vzz more positive, but uneven p orbitals, which aren't counted, often outweigh it.", "The remaining notes are on the crystal's structure and ground state.", "The crystal's relaxation moved far from the starting structure."]}, "run_times": {"this_property": ["r²SCAN+rVV10 single point with electric field gradients (18 atoms, 80 k-points): 27 s on 16 vCPUs (Intel Xeon).", "r²SCAN+rVV10 single point (18 atoms, 80 k-points): 37 s on 16 vCPUs (Intel Xeon).", "Together these used 17 vCPU-minutes."]}}